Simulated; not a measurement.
{"formula": "GaAlAs2", "space_group": "P-4m2", "property": "point defect", "of": {"defect": "Si on Al's site"}, "method": {"name": "r²SCAN supercell at one k-point, searched from several starting structures in PBEsol, corrected for its size, and set against HSE06's band edges, with the energies of the states that are stable or nearly so from a larger supercell of 96 atoms", "program": "VASP 6.6.1, with our DFT code for the band edges and the permittivity, and pydefect 0.10.1 for the correction", "known_error": "Twenty donors' levels were 0.15 eV from measured ones on average, but the seven deeper than 0.1 eV were 0.4 off and the worst 1.4; formation energies were 0.5 eV off for Schottky and Frenkel pairs, nearly all in halides, and a like calculation of neutral oxygen vacancies was 0.8 eV off; those tests had no larger supercell."}, "notes": ["Charges from +1 to −1 were calculated, in a supercell of 48 atoms whose images lie 10.6 Å apart. There, at one mean-value k-point, away from Γ, VASP relaxed nine defect structures with PBEsol, and then, with r²SCAN, the best at each charge that the defect held. A relaxation stops, often at its first step in the second functional, once it is predicted to gain under 4 meV more in the first or 8 meV in the second, and that gain is counted. One that runs out of steps may have up to 50 meV left. The size correction (after Kumagai and Oba) uses a static permittivity of 11.7 to 11.8 by axis.", "A DX centre isn't ruled out, since the search has missed that deep state of charge −1 in other such donors. Only the nearest neighbours are listed, so longer bonds may be left out.", "The remaining notes are on the crystal's structure and ground state.", "The gap in r²SCAN is typically 20 to 30% too narrow, by our tests."], "caution": "Some of these results are doubtful; see the notes after them.", "structure": {"cell": {"a": 4.013, "c": 5.668}, "sites": [["Ga", "1a", 0, 0, 0], ["Al", "1c", 0.5, 0.5, 0.5], ["As", "2g", 0, 0.5, 0.2507]], "relaxed_in": "r²SCAN", "starting_structure": "an ordered model of a disordered alloy, made by putting other elements into a structure from the Materials Project or the Crystallography Open Database and relaxing it with the learned potential PET-OMat"}, "values": {"host_band_gap_eV": 1.84, "stable_charges": [1, 0], "transition_levels": [{"charges": "+1/0", "above_valence_band_eV": 1.83, "below_conduction_band_eV": 0.02, "kind": "shallow donor"}], "formation_energy_with_fermi_level_at_valence_band_top_eV": {"+1": -0.57, "0": 1.25, "-1": 3.4}, "formation_energy_with_fermi_level_in_mid_gap_eV": 0.35, "growth_for_these_energies": {"favours_the_defect": "most", "chemical_potentials_from_elements_at_0_K_eV": {"Si": 0.0, "Al": -1.0}, "in_equilibrium_with": ["solid GaAs from the Materials Project", "solid SiAs (structure by analogy)"]}}, "ground_state": {"method": "r²SCAN", "program": "our DFT code", "energy_above_hull_meV_per_atom": 4, "magnetic_order": "none"}, "notes_on_the_results": {"notes": ["Aligned by the mean electrostatic potential, HSE06's valence-band top lies 0.20 eV below r²SCAN's, and its conduction-band bottom 0.19 eV above r²SCAN's, whose gap is 1.45 eV with the supercell's settings. Unless it is said below, a deep level stays put while those edges move, so its depth changes by that edge's shift.", "With r²SCAN, VASP also relaxed the states that are stable or nearly so in a larger supercell, of 96 atoms whose images lie 13.9 Å apart, and corrected them likewise. That changed their energies by 0.00 eV at +1. The results include those changes, while the structures and any other state's energy are the first cell's. Counting from the valence-band top, the first cell alone gave (+1/0) shallow, about 0.017 eV from the conduction-band bottom by a hydrogen-like model.", "The level (+1/0) is shallow: no deeper state of its electron was found by a search that began in PBEsol, and a hydrogen-like model with a calculated band mass of 0.17 free-electron masses binds it by roughly 0.017 eV. No negative state was found to be stable in the gap (though the crossing (+1/−1) lies only 0.15 eV inside the conduction band).", "At a charge of +1, it has 4 As at 2.39 Å, where Al had 4 As at 2.45 Å.", "At a charge of −1 it or the atoms near it can rearrange, but the best such structure that was found misses being stable by 0.31 eV where it comes nearest: it has 3 As at 2.41 Å and 1 Al at 2.83 Å, where Al had 4 As at 2.45 Å, and lies 1.4 Å off the site.", "These energies put the crystal 4 meV per atom above its competing phases of other formulas, which is within the functional's error, so it is taken as level with them, which narrows the chemical potentials' range or fixes them.", "With the Fermi level less than 0.57 eV above the valence-band top its energy is below zero, so it would form until it had pushed the Fermi level back.", "Another form of this crystal is 1 meV per atom lower, so this one may be unstable to a distortion that this supercell can't hold."]}, "run_times": {"this_property": ["Our DFT code, r²SCAN single point (4 atoms, 96 k-points): 5 s on 4 vCPUs (AMD EPYC).", "Our DFT code, HSE06 single point with band energies (4 atoms, 245 k-points, bands at 2 k-points): 21 s on 16 vCPUs (AMD EPYC).", "Our DFT code, r²SCAN single point with band energies (4 atoms, 245 k-points, bands at 4 k-points): 5 s on 4 vCPUs (AMD EPYC).", "Our DFT code, r²SCAN DFPT Γ-point phonons, permittivity and Born charges with their ground state (4 atoms, 150 k-points, 968-point k-mesh for the density and further k-points of its own for the field's response): 52 s on 4 vCPUs (AMD EPYC).", "pydefect, finite-size charge corrections, 10 runs: 2 to 3 s each on 4 vCPUs, summing to 21 s.", "Its runs, timed or not, include those on the perfect crystal, and any on an element, but not those behind its hull of competing phases."]}}